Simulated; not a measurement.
{"formula": "Cs2AgCdCl5", "space_group": "Cmc2_1", "property": "electric field gradients and quadrupole couplings", "method": {"name": "r²SCAN+rVV10", "program": "dft", "known_error": "In our tests on 74 crystals, 83 quadrupole couplings of various elements lay typically 10% from the measured ones, and within 25% four times in five, though small ones can be far off."}, "notes": ["The gradients are for atoms at rest. Vzz is the tensor's principal value of largest size. A coupling is the size of eQVzz/h, for the isotope's tabulated quadrupole moment Q (Stone, IAEA, INDC(NDS)-0833, 2021). A site's number counts its element's sites in the structure's order.", "The remaining notes are on the crystal's structure and ground state.", "r²SCAN+rVV10 puts Cu's and Ag's filled d levels too high, so such a compound's gap is typically 1 to 2 eV too narrow, and can close."], "caution": "Some of these results are doubtful; see the notes after them.", "values": {"sites": {"Cs1": {"Vzz_1e21_V_per_m2": -10.2, "asymmetry": 0.02, "isotope": "133Cs", "quadrupole_coupling_size_MHz": 0.849, "highest_NQR_line_MHz": 0.182}, "Cs2": {"Vzz_1e21_V_per_m2": -4.2, "asymmetry": 0.52, "isotope": "133Cs", "quadrupole_coupling_size_MHz": 0.348, "highest_NQR_line_MHz": 0.072}, "Ag": {"Vzz_1e21_V_per_m2": 11.0, "asymmetry": 0.64}, "Cd": {"Vzz_1e21_V_per_m2": -6.62, "asymmetry": 0.87}, "Cl1": {"Vzz_1e21_V_per_m2": -3.86, "asymmetry": 0.49, "Vzz_axis": "along c", "isotope": "35Cl", "quadrupole_coupling_size_MHz": 7.62, "highest_NQR_line_MHz": 3.96}, "Cl2": {"Vzz_1e21_V_per_m2": -7.25, "asymmetry": 0.85, "Vzz_axis": "at 89° to its shortest bond (to Cd)", "isotope": "35Cl", "quadrupole_coupling_size_MHz": 14.3, "highest_NQR_line_MHz": 7.98}, "Cl3": {"Vzz_1e21_V_per_m2": 4.91, "asymmetry": 0.57, "Vzz_axis": "along a", "isotope": "35Cl", "quadrupole_coupling_size_MHz": 9.69, "highest_NQR_line_MHz": 5.1}, "Cl4": {"Vzz_1e21_V_per_m2": 9.45, "asymmetry": 0.21, "Vzz_axis": "along b (towards a neighbouring Cd)", "isotope": "35Cl", "quadrupole_coupling_size_MHz": 18.7, "highest_NQR_line_MHz": 9.41}, "Cl5": {"Vzz_1e21_V_per_m2": 8.86, "asymmetry": 0.19, "Vzz_axis": "towards a neighbouring Ag", "isotope": "35Cl", "quadrupole_coupling_size_MHz": 17.5, "highest_NQR_line_MHz": 8.81}}}, "structure": {"cell": {"a": 4.166, "b": 19.538, "c": 13.625}, "sites": [["Cs", "4a", 0, 0.1136, 0], ["Cs", "4a", 0, 0.1359, 0.3847], ["Ag", "4a", 0, 0.4492, 0.2452], ["Cd", "4a", 0, 0.2076, 0.6755], ["Cl", "4a", 0, 0.0747, 0.6406], ["Cl", "4a", 0, 0.2854, 0.0503], ["Cl", "4a", 0, 0.3093, 0.3063], ["Cl", "4a", 0, 0.337, 0.69], ["Cl", "4a", 0, 0.5038, 0.407]], "relaxed_in": "r²SCAN+rVV10", "starting_structure": "a calculated one from the Alexandria database"}, "ground_state": {"method": "r²SCAN+rVV10", "program": "dft", "energy_above_hull_meV_per_atom": 48, "magnetic_order": "none"}, "notes_on_the_results": {"notes": ["By Löwdin's projections, Cl2's p orbital along the axis of Vzz holds 1.90 electrons, and the two across it 1.84 each on average; Cl4's p orbital along the axis of Vzz holds 1.80 electrons, and the two across it 1.87 each on average; Cl5's p orbital along the axis of Vzz holds 1.78 electrons, and the two across it 1.85 each on average. These counts move charge from anions to cations, so they compare only between sites with like neighbours, and to about 0.03 electron. In our tests an imbalance of under 0.2 electron followed the gradient poorly.", "Where the asymmetry is near 1, Vzz's sign and axis say little."]}, "run_times": {"this_property": ["r²SCAN+rVV10 single point with electric field gradients (18 atoms, 80 k-points): 27 s on 16 vCPUs (Intel Xeon).", "r²SCAN+rVV10 single point (18 atoms, 80 k-points): 32 s on 16 vCPUs (Intel Xeon).", "Together these used 16 vCPU-minutes."]}}